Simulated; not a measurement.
{"fragment": "SiH2Cl2", "formula": "SiH2Cl2", "covered_by": "PF3*, 7 in the cell, or 4.4 a nm²", "face": "MnP-type RhSi(011)", "about": "Part of a network of reactions for the thermal atomic layer deposition of RhSi on itself. The slab was cut from the crystal at rev-vdW-DF2's lattice (a = 5.570, b = 3.107, c = 6.393 Å), and is 7.0 Å thick, with its lowest 50% of atoms held and Si outermost. In rev-vdW-DF2 it had the lowest surface energy of 38 endings of 9 low-index faces that aren't polar, each in its smallest cell, at chemical potentials midway between those of the film's equilibria with its two neighbouring solids. In rev-vdW-DF2's tests of this slab with Cl, CO and an adatom, a finer k-mesh than the energies' moved an energy of adsorption by up to 0.02 eV (1.2%), and more held layers by 0.05 eV (3.8%), where the percentages are of those energies' mean size. The film is taken to be this form of the crystal, though it may grow in another, or be amorphous.", "method": "Plane-wave PAW DFT in our DFT code. rev-vdW-DF2 made the structures and vibrations, from starts that learned potentials proposed, and r²SCAN+rVV10, optB88-vdW and RPBE are single points on those structures. optB88-vdW is close kin to rev-vdW-DF2, so their agreement shows little. RPBE has no dispersion, so it binds large fragments too weakly, to the slab and to each other. A star marks what is adsorbed. Energies are electronic, with no zero-point energy unless they say so. PET-MAD ran with D3 dispersion. The slab is Rh48Si48, with its lowest 48 atoms held, in a cell of 1.58 nm² by 25 Å, with a dipole correction. Its k-mesh is 2×2 shifted for structures and 2×2 shifted for energies, which are extrapolated from a Gaussian smearing of 0.2 eV. Each energy had a search for lower electronic states. rev-vdW-DF2's also tested for a magnet, and the other methods have spin only where it found one. In a bond or a structure the slab's atoms are marked (s) and the layer's (l), and z is from the slab's highest atom under the layer alone. Atoms count as bonded within 1.22 times the sum of their covalent radii plus 0.1 Å, and hollows of different stacking aren't told apart. Wavenumbers are with the slab held still, so by the reduced mass the stretch of a bond to one of its atoms is too low, by up to about half where that atom is much the lighter. The layer is held still too, so the stretch of a heavy atom's bond to one of its light atoms can be several times too low. The layer's copies are spectators, and whatever the equation names is added to them. Every structure has that same count, which stay whole on the slab but are arranged anew, and its energy is taken against the layer alone, as its own search arranged it, which needn't be the lowest way. What is added can squeeze the spectators into the rest of a small cell, which can cost more than on a wide face at this coverage. Only a metal atom that is added, bare or in a complex, may bond to spectators, and not if one of its ligands is their like. Any other bond to one counts as another species, and so as another step. Whether such a layer would form, or last at a process's temperature, isn't tested here.", "the_layer_alone_in_rev-vdW-DF2": {"copies_by_their_bonds": {"P to 1 Rh": 7}}, "known_errors": ["Against 9 binding energies of H, O and small molecules on Ru, Rh and Ir, derived from measurements, the mean absolute error was 0.33 eV (29% of the mean size) in rev-vdW-DF2, 0.49 (43%) in r²SCAN+rVV10, 0.33 (29%) in optB88-vdW and 0.29 (25%) in RPBE. In rev-vdW-DF2, all of them were too strong. RPBE's error is mostly that of NH₃ and two alkanes, which it binds too weakly or not at all. In rev-vdW-DF2, 7 differences between them of over 0.2 eV (0.61 on average) were 25% off, and 100% had the right sign. So rev-vdW-DF2 missed our pass mark (0.2 eV and 25%, with differences under 50% off and 85% right in sign). Trends between faces are barely tested. No measured case had a halogen, a precursor or a large ligand, or was on Mo or a compound.", "That check is of clean faces. Among spectators only two values were checked, water's binding among O on Ru and CO's barrier to burning among O on Rh (with 0.44 of a layer, against the measured 0.5), and the mean absolute error was 0.18 eV (20% of the mean size) in rev-vdW-DF2, 0.33 (37%) in r²SCAN+rVV10, 0.18 (21%) in optB88-vdW and 0.27 (30%) in RPBE. These are too few for a pass.", "A lower arrangement may exist. A fragment that is no step's reactant has seldom had such a start.", "Of 161 random states and tops on covered faces, a search twice as long from another seed found one lower by over 0.1 eV for 29 (18%), by 1.12 eV at most, and only a higher one for 25. It found one for 1 of the 2 that had none.", "In 14 random cases with no spin in the narrower cells, VASP's r²SCAN+rVV10 gave the saddles' heights over their two ends within 0.008 eV of this program's on average (1.0% of their mean size), and 0.04 eV at worst."], "search": "The learned potential PET-MAD relaxed 56 starts, and then 32 changes to the lowest. The starts brought the free molecule down onto the layer or into a hole in it, or took its poses from the clean face, so a lower form may lie behind a barrier. Some were set aside, as a spectator broke up (9 starts). Another learned potential relaxed the lowest again. DFT relaxed 5 of the proposed structures.", "reaction": "SiH2Cl2(g) → SiH2Cl2*", "its_energy_eV": {"covered": {"rev-vdW-DF2": -0.31, "r²SCAN+rVV10": -0.35, "optB88-vdW": -0.46, "RPBE": 0.15, "range": "0.61 eV, 192% of their mean size (0.15 eV without RPBE)", "signs": "differ, but only by RPBE's"}, "clean": {"rev-vdW-DF2": -0.47, "r²SCAN+rVV10": -0.53, "optB88-vdW": -0.54, "RPBE": 0.22}}, "rise_from_the_clean_face_eV": {"rev-vdW-DF2": 0.16, "r²SCAN+rVV10": 0.18, "optB88-vdW": 0.08, "RPBE": -0.08, "range": "0.26 eV, 208% of their mean size (0.10 eV without RPBE)", "signs": "differ, but only by RPBE's"}, "in_rev-vdW-DF2": {"bonded": "it lies clear of the slab", "bonded_on_the_clean_face": "no bond to the slab", "bonds_to_the_slab_Å": "none, and the nearest contact is 3.46 Å", "own_bonds_Å": {"Cl1–Si2": 2.06, "Si2–H3": 1.48, "Si2–H4": 1.49, "Si2–Cl5": 2.06}, "bader_charge_e": 0.03, "bader_charges_e": {"Cl1": -0.73, "Si2": 2.75, "H3": -0.62, "H4": -0.63, "Cl5": -0.74}, "work_function_eV": {"the_layer_alone": 5.37, "with_it": 5.51}, "wavenumbers_cm-1": "15 28 32 43 50 90 180 500 556 592 693 842 923 2173 2217", "to_the_nearest_spectators_Å": ["Cl5–F(l) 3.30", "Cl1–F(l) 3.37", "Si2–F(l) 3.39"], "structure_Å": "Cl1 0.00 0.00 5.37; Si2 1.67 0.89 4.56; H3 2.86 0.09 4.94; H4 1.48 1.00 3.08; Cl5 1.89 2.78 5.32; F(l) 2.03 4.35 2.42; F(l) -1.31 0.85 2.38; F(l) 1.41 -2.07 2.92"}, "doubts": ["Some of these results are doubtful; see the notes after them."], "notes_on_the_results": {"doubts": ["In rev-vdW-DF2 2 of 5 starts of SiH2Cl2* on the clean face didn't stay as they were. The lowest of those became SiHCl* + Cl* + H*, 1.36 eV below the given state, which may be short-lived."]}, "run_times": ["a search for a fragment's layers with the learned potential PET-MAD (144 atoms): 4,945 s on 16 vCPUs (AMD EPYC).", "anneals by molecular dynamics, and relaxations with a learned potential, and not DFT (124 atoms): 67 s on one shared H100.", "relaxations with a learned potential, and not DFT, 2 runs (124 to 129 atoms): 1 to 2 s each on one shared H100.", "rev-vdW-DF2 relaxation of a slab in our DFT code, 10 runs (124 to 129 atoms): 75 to 511 s each on 16 vCPUs (AMD EPYC, Intel Xeon).", "rev-vdW-DF2 single point on a slab in our DFT code, with a search for lower electronic states, 3 runs (124 to 129 atoms): 97 to 640 s each on 16 vCPUs (AMD EPYC, Intel Xeon).", "a search for a fragment's poses with the learned potential PET-MAD (101 atoms): 708 s on 16 vCPUs (AMD EPYC).", "a search for a fragment's poses among spectators with the learned potential PET-MAD (129 atoms): 436 s on 16 vCPUs (AMD EPYC).", "r²SCAN+rVV10 single point on a slab in our DFT code, with a search for lower electronic states, 2 runs (124 to 129 atoms): 180 to 523 s each on 16 vCPUs (AMD EPYC, Intel Xeon).", "optB88-vdW single point on a slab in our DFT code, with a search for lower electronic states, 2 runs (124 to 129 atoms): 60 to 65 s each on 16 vCPUs (AMD EPYC, Intel Xeon).", "RPBE single point on a slab in our DFT code, with a search for lower electronic states, 2 runs (124 to 129 atoms): 39 s each on 16 vCPUs (AMD EPYC, Intel Xeon).", "rev-vdW-DF2 force constants of an adsorbate by finite differences in our DFT code (129 atoms): 1,292 s on 16 vCPUs (Intel Xeon)."]}